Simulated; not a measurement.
{"formula": "LiDyS2", "space_group": "R-3m", "property": "Raman spectrum", "method": {"name": "harmonic modes at Γ, from force constants, Born charges and Raman tensors by perturbation theory in r²SCAN, with Placzek's formula for a powder's areas at 532 nm and 300 K, off resonance", "program": "Our DFT code, with our own scripts for the modes, their symmetries and their areas", "known_error": "In our tests on 40 insulators, half of 110 measured Raman lines were met within 1.4%, and nine in ten within 7%; the line of largest area was the one that is measured strongest in 8 of 10 crystals (whose spectra we took from memory), and no efficiency was set against a measured one."}, "notes": ["Strongest means of largest area. Widths aren't calculated, and a narrow line may stand taller.", "Only a few kinds of bond are examined in naming a mode's motion, so it may also stretch others.", "Our tests of these vibrations against measurement had no crystal with a partly filled 4f shell in the core.", "The remaining notes are on the crystal's structure and ground state.", "Dy is calculated as trivalent, with its 4f electrons held in the core, so their moment and levels are left out. Its PAW file is pslibrary's, regenerated with an added f projector that was set by agreement with VASP.", "The gap in r²SCAN is usually too narrow, but the 4f levels that are left out, above all Pr's and Tb's, can really lie inside a wide gap, and make the real one narrower still."], "caution": "Some of these results are doubtful; see the notes after them.", "values": {"lines_allowed_by_symmetry": 2, "strongest_line_cm-1": 288, "strongest_line_percent_of_area": 60, "strongest_line_efficiency_1e-9_per_cm_per_sr": 370, "total_efficiency_1e-9_per_cm_per_sr": 620, "lines": [{"frequency_cm-1": 220, "symmetry": "Eg", "area_percent_of_strongest": 65, "kinetic_energy_and_motion": "S 100%; stretches Dy–S"}, {"frequency_cm-1": 288, "symmetry": "A1g", "area_percent_of_strongest": 100, "kinetic_energy_and_motion": "S 100%"}], "optical_modes_by_where_symmetry_allows_them": {"Raman": "A1g + Eg", "infrared": "2A2u + 2Eu"}, "mean_electronic_permittivity": 5.38}, "structure": {"cell": {"a": 3.903, "c": 18.51}, "sites": [["Li", "3a", 0, 0, 0], ["Dy", "3b", 0, 0, 0.5], ["S", "6c", 0, 0, 0.2498]], "relaxed_in": "r²SCAN", "starting_structure": "a calculated one from the Materials Project"}, "ground_state": {"method": "r²SCAN", "program": "our DFT code", "energy_above_hull_meV_per_atom": 0, "magnetic_order_without_4f_moments": "none"}, "notes_on_the_results": {"notes": ["The line at 220 cm⁻¹ is 65% as strong as the strongest, so the calculation's error could make them change places.", "In the vibration at 288 cm⁻¹, with the largest move of an atom taken as 0.1 Å, the first-order changes of length include +0.06 Å for Dy–S (2.73 Å long).", "A separate calculation of its harmonic spectrum, by frozen waves, found no imaginary mode at its own wavevectors.", "The remaining notes are on the crystal's structure and ground state.", "Only estimates put some other structures of this formula higher, so one may still be lower. They rest partly on a stored DFT result in VASP's r²SCAN, shifted by a fit to the scale of our DFT code's r²SCAN, and partly on a structure that a learned potential relaxed, and DFT didn't."]}, "run_times": {"this_property": ["Our DFT code, r²SCAN DFPT Γ-point phonons, permittivity and Born charges with their ground state (4 atoms, 108 k-points, 864-point k-mesh for the field's response in a reduced basis, 1,176-point k-mesh for the sum of the electric susceptibility): 2.1 min on 4 vCPUs (AMD EPYC).", "Our DFT code, r²SCAN DFPT Raman tensors and χ⁽²⁾ with their ground state (4 atoms, 4×4×4 k-mesh, 10×10×10 k-mesh for the field's response in a reduced basis): 2.4 min on 16 vCPUs (Intel Xeon).", "Together these used 47 vCPU-minutes."]}}